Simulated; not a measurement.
{"formula": "Y3Mn2Ge7", "space_group": "Cmmm", "property": "altermagnetism and spin splitting", "method": {"name": "r²SCAN", "program": "dft", "known_error": "Its classing of a given order agreed with a second analysis for all 137 antiferromagnets in our tests, so it is as sure as the calculated order and structure."}, "notes": ["In the calculated order, spins are opposed in half of the Mn–Mn pairs at 4.27 Å and in all at 6.04 Å. The real crystal's pattern can be another.", "The remaining notes are on the crystal's structure and ground state.", "A non-collinear magnetic order, of which none was calculated, may be lower.", "r²SCAN can give a metal moments that are too large, or that the real one lacks, and can choose the wrong order."], "caution": "The crystal's structure or ground state is in some doubt; see the notes after the results.", "values": {"is_altermagnet": false, "largest_spin_moment_within_a_sphere_μB": 2.51}, "structure": {"cell": {"a": 4.267, "b": 25.332, "c": 4.28}, "sites": [["Y", "2a", 0, 0, 0], ["Y", "4j", 0, 0.3154, 0.5], ["Mn", "4i", 0, 0.1268, 0], ["Ge", "2c", 0.5, 0, 0.5], ["Ge", "4i", 0, 0.2208, 0], ["Ge", "4i", 0, 0.4119, 0], ["Ge", "4j", 0, 0.0874, 0.5]], "relaxed_in": "r²SCAN", "starting_structure": "a calculated one from the Alexandria database"}, "ground_state": {"method": "r²SCAN", "program": "dft", "energy_above_hull_meV_per_atom": 111, "magnetic_order": "antiferromagnetic"}, "notes_on_the_results": {"notes": ["It isn't an altermagnet, since a translation takes one spin's atoms to the other's, which makes the two spins' bands the same at every k-point. None of the orders that were searched is one.", "The remaining notes are on the crystal's structure and ground state.", "In its magnetic order, a distortion strains the crystal by up to 0.5% and shifts atoms by up to 0.03 Å, which is averaged out in the structure that is given."]}}